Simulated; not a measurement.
{"formula": "Na2SbF5", "space_group": "P2_12_12_1", "property": "infrared spectrum", "method": {"name": "r²SCAN, from the harmonic vibrations at Γ and the Born charges", "program": "dft", "known_error": "In our tests of r²SCAN on 200 measured infrared and Raman lines of 41 crystals, half of the frequencies were within 1.6% and nine in ten within 7%, soft ones worst, but no intensity was compared with a measurement."}, "notes": ["By symmetry, the optical modes are 24A, seen in Raman spectra alone; and 23B1 + 23B2 + 23B3, seen in both Raman and infrared spectra.", "Only a few kinds of bond are examined in naming a mode's motion, so it may also stretch others.", "The lines are at their harmonic, transverse frequencies. Stability away from Γ wasn't calculated. Intensities are areas, averaged over directions and for a mole of the formula as it's written. A relative one has the largest as 100, and is null where symmetry forbids the line. Brackets give the direction of the field that is absorbed. Only the main shares of the kinetic energy are given.", "The values leave out spin–orbit coupling.", "The remaining notes are on the crystal's structure and ground state.", "The gap of a halide in r²SCAN is typically 25 to 35% too narrow, by our tests."], "caution": "The crystal's structure or ground state is in some doubt; see the notes after the results.", "structure": {"cell": {"a": 5.414, "b": 8.092, "c": 11.098}, "sites": [["Na", "4a", 0.0027, 0.1103, 0.2385], ["Na", "4a", 0.0799, 0.6447, 0.9352], ["Sb", "4a", 0.0128, 0.0766, 0.8797], ["F", "4a", 0.1135, -0.0015, 0.7091], ["F", "4a", 0.1384, 0.5554, 0.4475], ["F", "4a", 0.1811, 0.36, 0.2058], ["F", "4a", 0.1735, 0.3627, 0.627], ["F", "4a", 0.2185, 0.1022, 0.4259]], "relaxed_in": "r²SCAN", "starting_structure": "a calculated one from the Materials Project"}, "values": {"infrared_active_lines": 69, "strongest_line_cm-1": 361, "its_intensity_km_per_mol": 273, "total_intensity_km_per_mol": 1746, "highest_polar_longitudinal_frequency_cm-1": 533, "lines": [{"frequency_cm-1": 25, "symmetry": "A", "relative_intensity": null, "raman_active": true, "kinetic_energy": "Sb 51%, F 38%", "motion": "shifts SbF₅ groups"}, {"frequency_cm-1": 42, "symmetry": "B1 (∥ c)", "relative_intensity": 4, "raman_active": true, "kinetic_energy": "Sb 45%, F 41%", "motion": "shifts SbF₅ groups"}, {"frequency_cm-1": 47, "symmetry": "A", "relative_intensity": null, "raman_active": true, "kinetic_energy": "F 48%, Sb 35%, Na 17%", "motion": "shifts SbF₅ groups"}, {"frequency_cm-1": 54, "symmetry": "B1 (∥ c)", "relative_intensity": 0, "raman_active": true, "kinetic_energy": "F 51%, Sb 36%"}, {"frequency_cm-1": 55, "symmetry": "B2 (∥ b)", "relative_intensity": 0, "raman_active": true, "kinetic_energy": "F 49%, Sb 44%", "motion": "shifts SbF₅ groups"}, {"frequency_cm-1": 64, "symmetry": "A", "relative_intensity": null, "raman_active": true, "kinetic_energy": "Sb 48%, F 38%", "motion": "shifts SbF₅ groups"}, {"frequency_cm-1": 71, "symmetry": "A", "relative_intensity": null, "raman_active": true, "kinetic_energy": "F 73%, Sb 16%"}, {"frequency_cm-1": 72, "symmetry": "B3 (∥ a)", "relative_intensity": 0, "raman_active": true, "kinetic_energy": "Sb 60%, F 34%", "motion": "shifts SbF₅ groups"}, {"frequency_cm-1": 74, "symmetry": "B2 (∥ b)", "relative_intensity": 0, "raman_active": true, "kinetic_energy": "Sb 64%, F 32%", "motion": "shifts SbF₅ groups"}, {"frequency_cm-1": 82, "symmetry": "B1 (∥ c)", "relative_intensity": 1, "raman_active": true, "kinetic_energy": "F 62%, Sb 28%"}, {"frequency_cm-1": 85, "symmetry": "B3 (∥ a)", "relative_intensity": 4, "raman_active": true, "kinetic_energy": "F 87%", "motion": "turns SbF₅ groups"}, {"frequency_cm-1": 92, "symmetry": "B1 (∥ c)", "relative_intensity": 0, "raman_active": true, "kinetic_energy": "F 72%, Sb 19%", "motion": "turns SbF₅ groups"}, {"frequency_cm-1": 93, "symmetry": "B2 (∥ b)", "relative_intensity": 0, "raman_active": true, "kinetic_energy": "F 73%, Sb 18%"}, {"frequency_cm-1": 95, "symmetry": "B3 (∥ a)", "relative_intensity": 2, "raman_active": true, "kinetic_energy": "Sb 58%, F 38%", "motion": "shifts SbF₅ groups"}, {"frequency_cm-1": 101, "symmetry": "B2 (∥ b)", "relative_intensity": 5, "raman_active": true, "kinetic_energy": "F 80%, Na 17%", "motion": "turns SbF₅ groups"}, {"frequency_cm-1": 102, "symmetry": "A", "relative_intensity": null, "raman_active": true, "kinetic_energy": "F 65%, Na 24%", "motion": "turns SbF₅ groups"}, {"frequency_cm-1": 105, "symmetry": "B3 (∥ a)", "relative_intensity": 0, "raman_active": true, "kinetic_energy": "F 71%, Na 19%"}, {"frequency_cm-1": 120, "symmetry": "B3 (∥ a)", "relative_intensity": 2, "raman_active": true, "kinetic_energy": "F 69%, Na 20%"}, {"frequency_cm-1": 122, "symmetry": "A", "relative_intensity": null, "raman_active": true, "kinetic_energy": "F 70%, Na 20%"}, {"frequency_cm-1": 124, "symmetry": "B2 (∥ b)", "relative_intensity": 0, "raman_active": true, "kinetic_energy": "F 70%, Na 29%"}, {"frequency_cm-1": 129, "symmetry": "B1 (∥ c)", "relative_intensity": 8, "raman_active": true, "kinetic_energy": "F 71%, Na 21%", "motion": "bends SbF₅ groups"}, {"frequency_cm-1": 136, "symmetry": "A", "relative_intensity": null, "raman_active": true, "kinetic_energy": "F 52%, Na 43%"}, {"frequency_cm-1": 137, "symmetry": "B2 (∥ b)", "relative_intensity": 0, "raman_active": true, "kinetic_energy": "F 54%, Na 37%"}, {"frequency_cm-1": 145, "symmetry": "B3 (∥ a)", "relative_intensity": 0, "raman_active": true, "kinetic_energy": "F 60%, Na 28%"}, {"frequency_cm-1": 150, "symmetry": "B1 (∥ c)", "relative_intensity": 0, "raman_active": true, "kinetic_energy": "F 78%, Na 17%"}, {"frequency_cm-1": 152, "symmetry": "A", "relative_intensity": null, "raman_active": true, "kinetic_energy": "F 52%, Na 42%"}, {"frequency_cm-1": 156, "symmetry": "B3 (∥ a)", "relative_intensity": 0, "raman_active": true, "kinetic_energy": "F 49%, Na 46%"}, {"frequency_cm-1": 161, "symmetry": "B2 (∥ b)", "relative_intensity": 0, "raman_active": true, "kinetic_energy": "F 50%, Na 49%"}, {"frequency_cm-1": 167, "symmetry": "B2 (∥ b)", "relative_intensity": 0, "raman_active": true, "kinetic_energy": "F 51%, Na 41%"}, {"frequency_cm-1": 168, "symmetry": "A", "relative_intensity": null, "raman_active": true, "kinetic_energy": "F 64%, Na 25%", "motion": "bends SbF₅ groups"}, {"frequency_cm-1": 171, "symmetry": "B1 (∥ c)", "relative_intensity": 3, "raman_active": true, "kinetic_energy": "Na 52%, F 43%"}, {"frequency_cm-1": 175, "symmetry": "B3 (∥ a)", "relative_intensity": 1, "raman_active": true, "kinetic_energy": "Na 51%, F 46%"}, {"frequency_cm-1": 182, "symmetry": "B2 (∥ b)", "relative_intensity": 5, "raman_active": true, "kinetic_energy": "F 60%, Na 37%"}, {"frequency_cm-1": 182, "symmetry": "B3 (∥ a)", "relative_intensity": 2, "raman_active": true, "kinetic_energy": "F 80%, Na 20%"}, {"frequency_cm-1": 182, "symmetry": "B1 (∥ c)", "relative_intensity": 2, "raman_active": true, "kinetic_energy": "F 58%, Na 40%"}, {"frequency_cm-1": 187, "symmetry": "A", "relative_intensity": null, "raman_active": true, "kinetic_energy": "F 54%, Na 41%"}, {"frequency_cm-1": 191, "symmetry": "B1 (∥ c)", "relative_intensity": 2, "raman_active": true, "kinetic_energy": "F 53%, Na 41%"}, {"frequency_cm-1": 194, "symmetry": "B3 (∥ a)", "relative_intensity": 4, "raman_active": true, "kinetic_energy": "Na 80%, F 20%"}, {"frequency_cm-1": 200, "symmetry": "B2 (∥ b)", "relative_intensity": 0, "raman_active": true, "kinetic_energy": "Na 57%, F 42%"}, {"frequency_cm-1": 202, "symmetry": "A", "relative_intensity": null, "raman_active": true, "kinetic_energy": "Na 67%, F 22%"}, {"frequency_cm-1": 204, "symmetry": "B2 (∥ b)", "relative_intensity": 0, "raman_active": true, "kinetic_energy": "Na 68%, F 24%"}, {"frequency_cm-1": 206, "symmetry": "B3 (∥ a)", "relative_intensity": 0, "raman_active": true, "kinetic_energy": "Na 55%, F 39%"}, {"frequency_cm-1": 208, "symmetry": "B1 (∥ c)", "relative_intensity": 7, "raman_active": true, "kinetic_energy": "Na 55%, F 44%"}, {"frequency_cm-1": 208, "symmetry": "A", "relative_intensity": null, "raman_active": true, "kinetic_energy": "Na 68%, F 29%"}, {"frequency_cm-1": 211, "symmetry": "A", "relative_intensity": null, "raman_active": true, "kinetic_energy": "Na 57%, F 41%"}, {"frequency_cm-1": 220, "symmetry": "B1 (∥ c)", "relative_intensity": 0, "raman_active": true, "kinetic_energy": "Na 57%, F 35%"}, {"frequency_cm-1": 220, "symmetry": "B2 (∥ b)", "relative_intensity": 1, "raman_active": true, "kinetic_energy": "Na 51%, F 44%"}, {"frequency_cm-1": 222, "symmetry": "B3 (∥ a)", "relative_intensity": 13, "raman_active": true, "kinetic_energy": "Na 81%, F 19%"}, {"frequency_cm-1": 223, "symmetry": "B1 (∥ c)", "relative_intensity": 14, "raman_active": true, "kinetic_energy": "Na 85%"}, {"frequency_cm-1": 223, "symmetry": "A", "relative_intensity": null, "raman_active": true, "kinetic_energy": "Na 72%, F 26%"}, {"frequency_cm-1": 234, "symmetry": "B3 (∥ a)", "relative_intensity": 8, "raman_active": true, "kinetic_energy": "Na 62%, F 35%"}, {"frequency_cm-1": 237, "symmetry": "B1 (∥ c)", "relative_intensity": 4, "raman_active": true, "kinetic_energy": "Na 62%, F 35%"}, {"frequency_cm-1": 240, "symmetry": "B2 (∥ b)", "relative_intensity": 10, "raman_active": true, "kinetic_energy": "Na 61%, F 33%"}, {"frequency_cm-1": 250, "symmetry": "B3 (∥ a)", "relative_intensity": 2, "raman_active": true, "kinetic_energy": "Na 52%, F 42%"}, {"frequency_cm-1": 254, "symmetry": "B2 (∥ b)", "relative_intensity": 2, "raman_active": true, "kinetic_energy": "Na 64%, F 29%"}, {"frequency_cm-1": 255, "symmetry": "A", "relative_intensity": null, "raman_active": true, "kinetic_energy": "F 55%, Na 40%"}, {"frequency_cm-1": 260, "symmetry": "B1 (∥ c)", "relative_intensity": 2, "raman_active": true, "kinetic_energy": "Na 60%, F 32%"}, {"frequency_cm-1": 277, "symmetry": "B1 (∥ c)", "relative_intensity": 18, "raman_active": true, "kinetic_energy": "F 78%", "motion": "bends SbF₅ groups"}, {"frequency_cm-1": 281, "symmetry": "B3 (∥ a)", "relative_intensity": 33, "raman_active": true, "kinetic_energy": "F 81%", "motion": "bends SbF₅ groups"}, {"frequency_cm-1": 284, "symmetry": "B2 (∥ b)", "relative_intensity": 39, "raman_active": true, "kinetic_energy": "F 73%, Na 18%", "motion": "bends SbF₅ groups"}, {"frequency_cm-1": 285, "symmetry": "A", "relative_intensity": null, "raman_active": true, "kinetic_energy": "F 77%", "motion": "bends SbF₅ groups"}, {"frequency_cm-1": 295, "symmetry": "A", "relative_intensity": null, "raman_active": true, "kinetic_energy": "F 79%", "motion": "bends SbF₅ groups"}, {"frequency_cm-1": 297, "symmetry": "B2 (∥ b)", "relative_intensity": 44, "raman_active": true, "kinetic_energy": "F 73%, Sb 16%"}, {"frequency_cm-1": 305, "symmetry": "B1 (∥ c)", "relative_intensity": 4, "raman_active": true, "kinetic_energy": "F 84%", "motion": "bends SbF₅ groups"}, {"frequency_cm-1": 313, "symmetry": "A", "relative_intensity": null, "raman_active": true, "kinetic_energy": "F 76%", "motion": "bends SbF₅ groups"}, {"frequency_cm-1": 313, "symmetry": "B1 (∥ c)", "relative_intensity": 53, "raman_active": true, "kinetic_energy": "F 79%", "motion": "bends SbF₅ groups"}, {"frequency_cm-1": 314, "symmetry": "B3 (∥ a)", "relative_intensity": 61, "raman_active": true, "kinetic_energy": "F 74%, Na 15%", "motion": "bends SbF₅ groups"}, {"frequency_cm-1": 315, "symmetry": "B2 (∥ b)", "relative_intensity": 2, "raman_active": true, "kinetic_energy": "F 85%", "motion": "bends SbF₅ groups"}, {"frequency_cm-1": 316, "symmetry": "B3 (∥ a)", "relative_intensity": 3, "raman_active": true, "kinetic_energy": "F 88%", "motion": "bends SbF₅ groups"}, {"frequency_cm-1": 328, "symmetry": "B2 (∥ b)", "relative_intensity": 9, "raman_active": true, "kinetic_energy": "F 87%", "motion": "bends SbF₅ groups"}, {"frequency_cm-1": 334, "symmetry": "B1 (∥ c)", "relative_intensity": 6, "raman_active": true, "kinetic_energy": "F 73%, Sb 17%", "motion": "bends SbF₅ groups"}, {"frequency_cm-1": 336, "symmetry": "A", "relative_intensity": null, "raman_active": true, "kinetic_energy": "F 79%, Sb 17%", "motion": "bends SbF₅ groups"}, {"frequency_cm-1": 351, "symmetry": "B3 (∥ a)", "relative_intensity": 13, "raman_active": true, "kinetic_energy": "F 87%", "motion": "bends SbF₅ groups"}, {"frequency_cm-1": 361, "symmetry": "B1 (∥ c)", "relative_intensity": 100, "raman_active": true, "kinetic_energy": "F 86%", "motion": "stretches Sb–F antisymmetrically"}, {"frequency_cm-1": 363, "symmetry": "A", "relative_intensity": null, "raman_active": true, "kinetic_energy": "F 84%", "motion": "stretches Sb–F antisymmetrically"}, {"frequency_cm-1": 374, "symmetry": "B2 (∥ b)", "relative_intensity": 9, "raman_active": true, "kinetic_energy": "F 93%"}, {"frequency_cm-1": 374, "symmetry": "B3 (∥ a)", "relative_intensity": 0, "raman_active": true, "kinetic_energy": "F 98%", "motion": "stretches Sb–F antisymmetrically"}, {"frequency_cm-1": 377, "symmetry": "A", "relative_intensity": null, "raman_active": true, "kinetic_energy": "F 94%"}, {"frequency_cm-1": 380, "symmetry": "A", "relative_intensity": null, "raman_active": true, "kinetic_energy": "F 98%", "motion": "stretches Sb–F antisymmetrically"}, {"frequency_cm-1": 380, "symmetry": "B1 (∥ c)", "relative_intensity": 9, "raman_active": true, "kinetic_energy": "F 97%", "motion": "stretches Sb–F antisymmetrically"}, {"frequency_cm-1": 387, "symmetry": "B3 (∥ a)", "relative_intensity": 59, "raman_active": true, "kinetic_energy": "F 89%", "motion": "stretches Sb–F antisymmetrically"}, {"frequency_cm-1": 387, "symmetry": "B1 (∥ c)", "relative_intensity": 8, "raman_active": true, "kinetic_energy": "F 92%", "motion": "stretches Sb–F antisymmetrically"}, {"frequency_cm-1": 389, "symmetry": "B2 (∥ b)", "relative_intensity": 0, "raman_active": true, "kinetic_energy": "F 99%", "motion": "stretches Sb–F antisymmetrically"}, {"frequency_cm-1": 395, "symmetry": "B3 (∥ a)", "relative_intensity": 0, "raman_active": true, "kinetic_energy": "F 92%", "motion": "stretches Sb–F antisymmetrically"}, {"frequency_cm-1": 406, "symmetry": "B2 (∥ b)", "relative_intensity": 0, "raman_active": true, "kinetic_energy": "F 93%", "motion": "stretches Sb–F antisymmetrically"}, {"frequency_cm-1": 408, "symmetry": "A", "relative_intensity": null, "raman_active": true, "kinetic_energy": "F 99%", "motion": "stretches Sb–F antisymmetrically"}, {"frequency_cm-1": 426, "symmetry": "B1 (∥ c)", "relative_intensity": 2, "raman_active": true, "kinetic_energy": "F 98%", "motion": "stretches Sb–F antisymmetrically"}, {"frequency_cm-1": 453, "symmetry": "B2 (∥ b)", "relative_intensity": 1, "raman_active": true, "kinetic_energy": "F 80%, Sb 17%", "motion": "stretches Sb–F antisymmetrically"}, {"frequency_cm-1": 459, "symmetry": "B3 (∥ a)", "relative_intensity": 0, "raman_active": true, "kinetic_energy": "F 81%, Sb 15%", "motion": "stretches Sb–F antisymmetrically"}, {"frequency_cm-1": 495, "symmetry": "B2 (∥ b)", "relative_intensity": 46, "raman_active": true, "kinetic_energy": "F 88%", "motion": "stretches Sb–F"}, {"frequency_cm-1": 505, "symmetry": "A", "relative_intensity": null, "raman_active": true, "kinetic_energy": "F 87%", "motion": "stretches Sb–F"}, {"frequency_cm-1": 507, "symmetry": "B1 (∥ c)", "relative_intensity": 0, "raman_active": true, "kinetic_energy": "F 87%", "motion": "stretches Sb–F"}, {"frequency_cm-1": 521, "symmetry": "B3 (∥ a)", "relative_intensity": 5, "raman_active": true, "kinetic_energy": "F 85%", "motion": "stretches Sb–F"}]}, "ground_state": {"method": "r²SCAN", "program": "dft", "energy_above_hull_meV_per_atom": 0, "magnetic_order": "none"}, "notes_on_the_results": {"notes": ["The Born charges, as means over directions and each element's atoms, are 1.09 for Na, 3.26 for Sb and −1.09 for F. A line's dipole needn't follow from the mean Born charges, since their principal values run from −2.04 to −0.60 for F.", "The remaining notes are on the crystal's structure and ground state.", "Learned potentials relaxed some other structures of this formula and put them higher, and DFT didn't calculate them, so one may still be lower."]}, "run_times": {"this_property": ["r²SCAN DFPT Γ-point phonons, permittivity and Born charges with their ground state (32 atoms, 24 k-points, further k-points of its own for the field's response): 2.2 min on 16 vCPUs (Intel Xeon)."]}}